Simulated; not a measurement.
{"formula": "YNi2", "space_group": "Fd-3m", "property": "surface energy and work function", "of": {"face": "(1 1 1)", "terminations": ["half a plane of Y, with Ni at 0.51 Å beneath it as cut", "half a plane of Y, with 3 Ni at 1.54 Å beneath it as cut"]}, "method": {"name": "r²SCAN on a slab", "program": "dft"}, "notes": ["The cut leaves half of one plane on each side, and a face that ends in a whole plane can have very different values.", "The cut breaks 41.0 Y–Ni (2.95 Å), 13.7 Ni–Ni (2.52 Å) and 9.1 Y–Y (3.08 Å) bonds per nm², for the two new faces together.", "The slab's two sides differ, so its energy and stress are their means, and any pair of numbers is in the order of the terminations.", "The slab is bare and stoichiometric. A learned potential (PET-OMat) chose its cut and starting positions, from which r²SCAN relaxed it, with its middle held."], "caution": "Some of these results are doubtful; see the notes after them.", "values": {"mean_surface_energy_J_per_m2": null, "work_function_eV": null}, "structure": {"origin_choice": 2, "cell": {"a": 7.122}, "sites": [["Y", "8a", 0.125, 0.125, 0.125], ["Ni", "16d", 0.5, 0.5, 0.5]], "relaxed_in": "r²SCAN", "starting_structure": "a calculated one from the Materials Project", "slab": {"atoms": 48, "thickness_A": 16.4, "surface_cell": {"a": 5.04, "b": 8.72, "gamma": 90.0}}}, "ground_state": {"method": "r²SCAN", "program": "dft", "energy_above_hull_meV_per_atom": 5, "magnetic_order": "none"}, "notes_on_the_results": {"notes": ["More than 3.5 Å below the face, neighbouring atoms move 0.5 Å against each other as the slab relaxes, so it may no longer be a piece of this crystal. So its figures are unreliable, and none is given as a value."], "on_the_method": {"known_error": "None applies, since it gives no value."}}, "run_times": {"this_property": ["The learned potential PET-OMat, first guess at the structure, which DFT may not use (6 atoms): 9 s on 4 vCPUs (AMD EPYC).", "The learned potential PET-OMat, screening and relaxations of candidate slabs, 3 runs (at most 112 atoms): from 76 s (1 face) to 3.4 min (7 faces) on 16 vCPUs (AMD EPYC), summing to 6.6 min.", "r²SCAN relaxation in a fixed cell, 6 runs (cell with vacuum): from 25 s (24 atoms, 64 k-points, 4 steps) to 3.5 min (48 atoms, 40 k-points, 6 steps) on 16 vCPUs (AMD EPYC), summing to 11 min.", "r²SCAN single point, 9 runs: from 29 s (12 atoms, 1,216 k-points) to 2.7 min (48 atoms, 77 k-points, cell with vacuum) on 16 vCPUs (AMD EPYC), summing to 13 min.", "r²SCAN single point, 2 runs (6 atoms): 52 s (1,936 k-points) and 2.4 min (3,751 k-points) on 4 vCPUs (AMD EPYC).", "Together these used 8.3 vCPU-hours.", "These runs were for 6 cuts of its faces together."]}}